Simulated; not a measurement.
{"formula": "SiC", "crystal": "4H-SiC", "space_group": "P6_3mc", "property": "how much a point defect lowers the lattice thermal conductivity", "of": {"defect": "Ir on C's site", "site": "2a (0, 0, 0.1874)", "charge": -1, "unpaired_electrons": 0, "guest's_distance_from_that_site_in_r²SCAN_Å": 0.55, "masses_amu": {"Ir": 192.2, "C": 12.0}, "1e20_per_cm3_as_percent_of_the_atoms": 0.1}, "series": ["Defects on C's site in 4H-SiC, at a charge of −1, as scatterers of heat", "Ir on C's site in 4H-SiC, at each charge, as a scatterer of heat", "Ir on C's site in different crystals, at a charge of −1, as a scatterer of heat"], "method": {"programs": "VASP 6.6.1 for the forces, phono3py 4.13 for three-phonon scattering and the Boltzmann equation, FourPhonon 1.3 for four-phonon scattering, and our own scripts for the sum over the three lowest branches, isotope scattering (by Tamura's formula), relaxations, force constants and T-matrix", "steps": ["The defect's spin and starting structure were taken from a separate search of ours in VASP, among several structures.", "It was relaxed in r²SCAN in supercells of 72 and 256 sites, and from r²SCAN's structure in HSE06 and in PBEsol in 72, each at that method's own lattice constants, in a uniform background charge. Since one k-point can distort a defect in the small supercell, r²SCAN relaxed it there with 3 symmetric ones, and the force that one alone then leaves was taken out of the other two methods' relaxations. Its distances and stretching constants are given for the large supercell in r²SCAN, and for the small one in the other two.", "In each of those, force constants were calculated for the guest and its first neighbours, and for any far-moved or spin-bearing atoms and their neighbours, by moves of ±0.02 Å, with symmetry used for equivalent atoms. In r²SCAN's small supercell that was done for the nearest 18 atoms, out to about the second neighbours, and every method takes the outer ones' part from there. HSE06 and PBEsol take the change from the small supercell to the large one from r²SCAN. Further out, to about 8 Å, the change in the force constants comes from the defect's strain and the pure crystal's third-order constants.", "Each phonon's rate of scattering is the T-matrix's, which holds to all orders for one defect in an endless crystal (after Mingo and others, 2010). It's averaged over the defect's orientations, multiplied by the concentration, and added to the phonon's other rates. A rate that is given for a frequency is a weighted mean over the phonons within about 12% of it, each scaled to it as the fourth power (or within about 20% and as the square, for the pure crystal's). So near a sharp resonance it can be far from the rate at that very frequency. Mass and bonds interfere, so their separate parts don't add up to the whole. A resonance here is a frequency at which one scattering channel's phase shift rises through an odd multiple of π/2, where that channel scatters as strongly as it can. It may be sharp or very broad, and is counted only if the shift goes on by at least 0.1π before it falls back. The shifts are found with the crystal's spectrum smoothed over about 0.2% of its highest frequency, so a resonance that needs a sharper feature of that spectrum, such as a flat band's edge, isn't counted. In 200 tests on coarser grids of frequencies and wavevectors, 96% gave the same result within 3%. In the others the lowest resonance moved by up to 60%, or was found on only one grid.", "The pure crystal was relaxed in each method, at 0 K and with no thermal expansion. HSE06's was relaxed in r²SCAN with the hybrid's change in the forces and stress added, as found in a supercell of 72 atoms.", "Its harmonic force constants come from moving each atom by ±0.02 Å, in r²SCAN in a supercell of 256 atoms. HSE06's and PBEsol's are those, plus the method's own difference from r²SCAN in 72 atoms. Each supercell has one k-point, away from Γ, and a cutoff of 420 eV. The dipoles' long-range part has VASP's Born charges in PBEsol, and the electronic permittivity in r²SCAN from our DFT code. It's multiplied by 1.02 in HSE06 and 0.92 in PBEsol, as fitted to their distant force constants.", "Its third- and fourth-order constants were fitted to the forces in small, randomly shaken supercells, in r²SCAN and in PBEsol. HSE06 has no fit of its own. It takes r²SCAN's, with the third order multiplied by 1.03, the ratio of the two methods' cubic forces in one shaken supercell.", "The conductivity is the lattice's alone, with three-phonon, four-phonon and natural isotope scattering, and is a mean over directions unless one is named. Relaxation times were summed over a mesh of 3,703 wavevectors, except in the three lowest branches, which our own script summed over 6,000 distinct ones that crowd towards Γ. There the three- and four-phonon rates are interpolated, with the three-phonon ones near Γ calculated on meshes two and four times as fine. For longer waves than were calculated, both are taken to fall as the square of the frequency. What the full solution of the Boltzmann equation adds to the relaxation times' result was taken from a mesh of 1,125 wavevectors, and the tunnelling between branches was added."], "known_error": "This method missed our pass mark against measurements at 300 K. For 11 impurities that give few free carriers, r²SCAN's added thermal resistivity is typically off by a factor of 1.6, either way, where the mark was 1.5. The worst three are off by 2.5 to 3, and the conductivity itself typically by 22%. Of 21 pairs of their samples that differ clearly, 15 are in the right order. A twelfth impurity gave no result. It's much worse for dopants that give free carriers. For five in Si, 3C-SiC and GaN, the measured added resistivity is typically four times r²SCAN's, and can be far more, probably because the carriers' own scattering is left out. So these values aren't those of a crystal with that many free carriers. The change in the force constants is cut off beyond the nearest atoms, in every method alike. Against r²SCAN's own forces for a frozen sound wave, on ten dopants, that put the bonds' part of the scattering off by about 10% in the middle of the acoustic band, and by a typical factor of 1.5 (2.7 at worst) at the lowest frequencies tested, either way. Against published calculations of 12 defects, r²SCAN's added resistivity is within 40% for nine. For three shallow dopants it's about two to four times smaller than theirs, which we haven't explained."}, "results": {"r²SCAN": {"mean_conductivity_at_300_K_without_free_carriers_W_per_m_K": {"pure": 412, "1e17 per cm³": 405, "1e18 per cm³": 367, "1e19 per cm³": 260, "1e20 per cm³": 103, "1e21 per cm³": 26.1}, "defects_per_cm3_that_lower_it_by": {"a tenth": 8.7e+17, "half": 2.2e+19}, "with_1e20_defects_per_cm3": {"fall_at_300_K_percent": 75, "added_thermal_resistivity_at_300_K_m_K_per_kW": 7.3, "conductivity_at_300_K_with_part_of_the_scattering_W_per_m_K": {"the change of mass alone": 121, "the change of the bonds alone": 223}, "other_conductivities_W_per_m_K": {"across c, at 300 K": {"pure": 438, "with_defects": 107}, "along c, at 300 K": {"pure": 361, "with_defects": 95.6}, "at 200 K": {"pure": 898, "with_defects": 137}, "at 400 K": {"pure": 260, "with_defects": 86.1}, "at 600 K": {"pure": 150, "with_defects": 66.4}, "with boundaries that limit free paths to 20 nm, at 300 K": {"pure": 32.1, "with_defects": 23.1}, "with boundaries that limit free paths to 100 nm, at 300 K": {"pure": 93.8, "with_defects": 44.5}, "with boundaries that limit free paths to 1000 nm, at 300 K": {"pure": 233, "with_defects": 63.9}}, "below_which_half_of_the_heat_is_carried_by_relaxation_times_at_300_K": {"frequency_THz": {"pure": 5.1}, "free_path_nm": {"pure": 700}}, "mean_scattering_rates_of_phonons_at_300_K_per_ns": {"2 THz": {"by_the_defects": 6.6, "by_their_mass_alone": 4.9, "by_their_bonds_alone": 0.22, "in_the_pure_crystal": 1.9}, "3 THz": {"by_the_defects": 200, "by_their_mass_alone": 64, "by_their_bonds_alone": 1.2, "in_the_pure_crystal": 6.6}, "4 THz": {"by_the_defects": 590, "by_their_mass_alone": 810, "by_their_bonds_alone": 4.7, "in_the_pure_crystal": 6.6}, "6 THz": {"by_the_defects": 94, "by_their_mass_alone": 140, "by_their_bonds_alone": 45, "in_the_pure_crystal": 22}, "8 THz": {"by_the_defects": 110, "by_their_mass_alone": 63, "by_their_bonds_alone": 150, "in_the_pure_crystal": 30}, "12 THz": {"by_the_defects": 130, "by_their_mass_alone": 80, "by_their_bonds_alone": 110, "in_the_pure_crystal": 100}}}, "lowest_resonance": {"frequency_THz": 3.4}, "the_guest's_neighbours": [{"to": "3 Si", "distance_Å": 2.22, "stretching_constant_eV_per_Å2": 15.4}, {"to": "1 Si", "distance_Å": 2.27, "stretching_constant_eV_per_Å2": 14.6}], "C's_neighbours_in_the_pure_crystal": [{"to": "4 Si", "distance_Å": 1.89, "stretching_constant_eV_per_Å2": 10.1}], "principal_stiffnesses_against_moving_that_atom_alone_eV_per_Å2": {"Ir": [25.3, 25.8, 32.3], "C in the pure crystal": [25.3, 25.3, 25.5]}}, "HSE06": {"mean_conductivity_at_300_K_without_free_carriers_W_per_m_K": {"pure": 454, "1e17 per cm³": 445, "1e18 per cm³": 399, "1e19 per cm³": 276, "1e20 per cm³": 106, "1e21 per cm³": 26.8}, "defects_per_cm3_that_lower_it_by": {"a tenth": 7.5e+17, "half": 1.9e+19}, "with_1e20_defects_per_cm3": {"fall_at_300_K_percent": 77, "added_thermal_resistivity_at_300_K_m_K_per_kW": 7.2, "conductivity_at_300_K_with_part_of_the_scattering_W_per_m_K": {"the change of mass alone": 126, "the change of the bonds alone": 234}, "other_conductivities_W_per_m_K": {"across c, at 300 K": {"pure": 482, "with_defects": 110}, "along c, at 300 K": {"pure": 396, "with_defects": 98.9}, "at 200 K": {"pure": 973, "with_defects": 139}, "at 400 K": {"pure": 287, "with_defects": 89.3}, "at 600 K": {"pure": 165, "with_defects": 69.4}, "with boundaries that limit free paths to 20 nm, at 300 K": {"pure": 33.0, "with_defects": 23.5}, "with boundaries that limit free paths to 100 nm, at 300 K": {"pure": 98.2, "with_defects": 45.3}, "with boundaries that limit free paths to 1000 nm, at 300 K": {"pure": 251, "with_defects": 65.0}}, "below_which_half_of_the_heat_is_carried_by_relaxation_times_at_300_K": {"frequency_THz": {"pure": 5.1}, "free_path_nm": {"pure": 820}}, "mean_scattering_rates_of_phonons_at_300_K_per_ns": {"2 THz": {"by_the_defects": 6.5, "by_their_mass_alone": 4.9, "by_their_bonds_alone": 0.23, "in_the_pure_crystal": 1.8}, "3 THz": {"by_the_defects": 180, "by_their_mass_alone": 64, "by_their_bonds_alone": 1.3, "in_the_pure_crystal": 6.0}, "4 THz": {"by_the_defects": 640, "by_their_mass_alone": 800, "by_their_bonds_alone": 5.0, "in_the_pure_crystal": 5.9}, "6 THz": {"by_the_defects": 98, "by_their_mass_alone": 140, "by_their_bonds_alone": 47, "in_the_pure_crystal": 20}, "8 THz": {"by_the_defects": 120, "by_their_mass_alone": 63, "by_their_bonds_alone": 140, "in_the_pure_crystal": 30}, "12 THz": {"by_the_defects": 140, "by_their_mass_alone": 80, "by_their_bonds_alone": 100, "in_the_pure_crystal": 91}}}, "lowest_resonance": {"frequency_THz": 3.5}, "the_guest's_neighbours": [{"to": "3 Si", "distance_Å": 2.22, "stretching_constant_eV_per_Å2": 15.3}, {"to": "1 Si", "distance_Å": 2.25, "stretching_constant_eV_per_Å2": 15.1}], "C's_neighbours_in_the_pure_crystal": [{"to": "4 Si", "distance_Å": 1.88, "stretching_constant_eV_per_Å2": 10.6}], "principal_stiffnesses_against_moving_that_atom_alone_eV_per_Å2": {"Ir": [24.9, 25.4, 32.7], "C in the pure crystal": [26.1, 26.1, 26.2]}}, "PBEsol": {"mean_conductivity_at_300_K_without_free_carriers_W_per_m_K": {"pure": 415, "1e17 per cm³": 406, "1e18 per cm³": 365, "1e19 per cm³": 252, "1e20 per cm³": 98.7, "1e21 per cm³": 25.1}, "defects_per_cm3_that_lower_it_by": {"a tenth": 7.6e+17, "half": 1.9e+19}, "with_1e20_defects_per_cm3": {"fall_at_300_K_percent": 76, "added_thermal_resistivity_at_300_K_m_K_per_kW": 7.7, "conductivity_at_300_K_with_part_of_the_scattering_W_per_m_K": {"the change of mass alone": 117, "the change of the bonds alone": 207}, "other_conductivities_W_per_m_K": {"across c, at 300 K": {"pure": 440, "with_defects": 102}, "along c, at 300 K": {"pure": 363, "with_defects": 91.8}, "at 200 K": {"pure": 888, "with_defects": 130}, "at 400 K": {"pure": 262, "with_defects": 82.6}, "at 600 K": {"pure": 151, "with_defects": 63.7}, "with boundaries that limit free paths to 20 nm, at 300 K": {"pure": 31.6, "with_defects": 22.6}, "with boundaries that limit free paths to 100 nm, at 300 K": {"pure": 92.0, "with_defects": 43.1}, "with boundaries that limit free paths to 1000 nm, at 300 K": {"pure": 230, "with_defects": 61.4}}, "below_which_half_of_the_heat_is_carried_by_relaxation_times_at_300_K": {"frequency_THz": {"pure": 4.9}, "free_path_nm": {"pure": 850}}, "mean_scattering_rates_of_phonons_at_300_K_per_ns": {"2 THz": {"by_the_defects": 8.7, "by_their_mass_alone": 5.9, "by_their_bonds_alone": 0.3, "in_the_pure_crystal": 2.2}, "3 THz": {"by_the_defects": 410, "by_their_mass_alone": 92, "by_their_bonds_alone": 1.8, "in_the_pure_crystal": 6.0}, "4 THz": {"by_the_defects": 330, "by_their_mass_alone": 810, "by_their_bonds_alone": 7.0, "in_the_pure_crystal": 5.8}, "6 THz": {"by_the_defects": 90, "by_their_mass_alone": 110, "by_their_bonds_alone": 83, "in_the_pure_crystal": 23}, "8 THz": {"by_the_defects": 120, "by_their_mass_alone": 59, "by_their_bonds_alone": 130, "in_the_pure_crystal": 35}, "12 THz": {"by_the_defects": 130, "by_their_mass_alone": 87, "by_their_bonds_alone": 100, "in_the_pure_crystal": 100}}}, "lowest_resonance": {"frequency_THz": 3.3}, "the_guest's_neighbours": [{"to": "3 Si", "distance_Å": 2.23, "stretching_constant_eV_per_Å2": 14.8}, {"to": "1 Si", "distance_Å": 2.26, "stretching_constant_eV_per_Å2": 14.8}], "C's_neighbours_in_the_pure_crystal": [{"to": "4 Si", "distance_Å": 1.89, "stretching_constant_eV_per_Å2": 10.2}], "principal_stiffnesses_against_moving_that_atom_alone_eV_per_Å2": {"Ir": [23.3, 24.0, 31.3], "C in the pure crystal": [24.3, 24.3, 24.3]}}}, "agreement": "At 300 K, 1e20 of these defects per cm³ lower the mean conductivity by 75% in r²SCAN, 77% in HSE06 and 76% in PBEsol. So the methods agree closely on the added resistivity, whose largest value is 1.07 times the smallest. Beside that of the C that it replaces, the guest's mean stiffness is 10% higher in r²SCAN, 6% higher in HSE06 and 8% higher in PBEsol. In every method the change of mass alone scatters more than that of the bonds. The lowest resonance is at 3.4 THz in r²SCAN, 3.5 THz in HSE06 and 3.3 THz in PBEsol.", "structure": {"host": {"cell_in_Å": {"r²SCAN": {"a": 3.076, "c": 10.071}, "HSE06": {"a": 3.069, "c": 10.048}, "PBEsol": {"a": 3.079, "c": 10.08}}, "sites_in_r²SCAN": [["Si", "2a", 0.0, 0.0, 0.0], ["Si", "2b", 0.3333, 0.6667, 0.25], ["C", "2a", 0.0, 0.0, 0.1874], ["C", "2b", 0.3333, 0.6667, 0.4381]], "starting_structure": "a calculated one from the Alexandria database"}, "the_guest's_place_in_r²SCAN_as_fractions_of_the_cell": [0.803, 0.902, 0.204], "nearby_atoms_in_r²SCAN_in_Å_from_the_guest_with_x_along_a_and_y_in_the_plane_of_a_and_b": [["Ir", 0.0, 0.0, 0.0], ["Si", 0.45, 2.12, 0.49], ["Si", 2.06, -0.68, 0.49], ["Si", 0.45, 0.26, -2.17], ["Si", -1.84, -1.07, 0.77], ["C", -2.66, 0.34, -0.23], ["C", -1.03, -2.48, -0.23], ["C", -1.09, -0.63, 2.43], ["Si", 0.48, 0.27, 2.95], ["C", -1.1, 2.98, -0.18], ["C", -1.1, 1.17, -2.75], ["C", 2.03, -2.45, -0.18], ["C", 0.47, -1.54, -2.75], ["C", 0.47, 2.08, 2.39], ["C", 2.04, -0.64, 2.39], ["Si", -2.61, 0.27, -2.09], ["Si", -2.61, 2.06, 0.45], ["Si", 0.48, -3.29, 0.45], ["Si", -1.07, -2.4, -2.09]]}, "notes": {"on all the methods": ["These values are for this defect alone, spread at random, with no clusters or precipitates. The higher concentrations may be far more than the crystal can dissolve.", "A charged defect comes with free carriers or with other defects that balance its charge, and their own scattering is left out, as is any heat that carriers conduct. For a shallow dopant, the free carriers can scatter more than the dopant does.", "The charge's pull on the ions is included only within the supercell. In 16 tests in r²SCAN, carrying it on to 11 Å by Coulomb's law typically raised the added resistivity by about 10% (from −4 to +21%), so it's probably a little low here, unless other charges screen that pull. The rates at the lowest frequencies typically rose by half, and at most nearly threefold, while some others fell. In 56 more tests it moved the lowest resonance by over 10% in about a tenth, and at most by a factor of two.", "In r²SCAN the guest has moved 0.6 Å off the site of the C that it replaces, so it isn't a plain substitution.", "Spin–orbit coupling is left out.", "In r²SCAN, the added resistivity at 1e20 per cm³ changes by 4.9% without the finest mesh of wavevectors, by relaxation times, and by 1.6% if the second neighbours' own force constants come from the strain alone.", "In the small supercell, one k-point leaves a force of up to 0.25 eV/Å in r²SCAN on the structure that was relaxed with several. So the defect feels its periodic images strongly there, and the other methods' differences from r²SCAN are less sure.", "The pure crystal's own force constants and scattering rates were calculated once beforehand, in 392 core-hours, which the runs below leave out.", "VASP prints its BRMIX warning once in a charged cell's first, rough run, since that starts from neutral atoms' density. That one is harmless."]}, "run_times": ["r²SCAN relaxation in VASP, 2 runs (72 to 256 atoms): 303 to 949 s each on 32 vCPUs (Intel Xeon).", "r²SCAN relaxation in VASP (72 atoms): 73 s on 16 vCPUs (Intel Xeon).", "r²SCAN force constants in VASP (72 atoms): 2,622 s on 16 vCPUs (AMD EPYC).", "the change in the force constants, and the supercell's stability, 4 runs: 1 to 3 s each on 4 vCPUs (AMD EPYC).", "r²SCAN force constants in VASP, 6 runs (256 atoms): 1,132 to 6,299 s each on 32 vCPUs (AMD EPYC, Intel Xeon).", "the T-matrix, and the Boltzmann equation in phono3py, 3 runs: 275 to 392 s each on 16 vCPUs (AMD EPYC).", "the scattering's phase shifts, for any resonances, 3 runs: 67 to 99 s each on 16 vCPUs (AMD EPYC).", "HSE06 relaxation in VASP (72 atoms): 618 s on 16 vCPUs (Intel Xeon).", "HSE06 force constants in VASP, 2 runs (72 atoms): 603 to 2,401 s each on 16 vCPUs (Intel Xeon).", "PBEsol relaxation in VASP (72 atoms): 116 s on 16 vCPUs (AMD EPYC).", "PBEsol force constants in VASP (72 atoms): 535 s on 16 vCPUs (Intel Xeon)."]}